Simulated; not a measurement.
{"formula": "Ba3Mn2WO9", "space_group": "P-3m1", "property": "band gap", "method": {"name": "HSE06, without phonons or spin–orbit coupling", "program": "dft", "known_error": "In our tests HSE06 and r²SCAN disagreed on which magnets are half-metals, as on Co₂MnSi and Co₂FeSi, and we have no test of one spin's gap against measurement."}, "notes": ["Those differ slightly, which adds to the error of any difference between the runs, and can by itself fail a check.", "HSE06 exaggerates a metal's splitting of the spins, and can make a half-metal of one that really has no such gap, or no moments.", "The calculation keeps the crystal's symmetry, so it could miss a gap that needs orbitals or charges to order, or atoms to pair.", "The remaining notes are on the crystal's structure and ground state.", "r²SCAN+U can choose the wrong magnetic order, or give one to a crystal that really has none."], "caution": "The crystal's structure or ground state is in some doubt; see the notes after the results.", "values": {"band_gap_eV": 0.0, "gap_of_one_spin_eV": 3.98, "sizes_of_the_largest_moments_within_atomic_spheres_μB": {"Mn": 3.57}}, "structure": {"cell": {"a": 5.703, "c": 7.02}, "sites": [["Ba", "1a", 0, 0, 0], ["Ba", "2d", "1/3", "2/3", 0.324], ["Mn", "2d", "1/3", "2/3", 0.8448], ["W", "1b", 0, 0, 0.5], ["O", "3e", 0.5, 0, 0], ["O", "6i", 0.1597, 0.8403, 0.6581]], "relaxed_in": "r²SCAN+U (U = 1.7 eV on Mn and 3 eV on W)", "starting_structure": "a calculated one from the Alexandria database"}, "ground_state": {"method": "r²SCAN+U", "program": "dft", "energy_above_hull_meV_per_atom": 10, "band_gap_eV": 0.0, "band_gap_with_spin_orbit_eV": 0.0, "magnetic_order": "ferromagnetic", "kind_of_order_is_decided_in_this_method": false}, "notes_on_the_results": {"notes": ["The valence and conduction bands overlap, by at least 0.38 eV.", "It is a half-metal in HSE06: the minority spin has a gap of 3.98 eV, with the Fermi level about 2.0 eV above the gap's lower edge.", "In r²SCAN+U it is a half-metal too.", "The remaining notes are on the crystal's structure and ground state.", "The Mn ions lie on a symmetry axis and, by a rough count from the net moment, may have their d level partly filled, and no run started from a Jahn–Teller distortion that alternates from ion to ion. So r²SCAN+U could have missed a gap that needs such a distortion, or an order of the orbitals or charges.", "The crystal comes out as a metal with its U, which suits insulators: a U favours moments, and an order of charges or orbitals that would open a gap can be missed."]}, "run_times": {"this_property": ["HSE06 single point with band energies (15 atoms, 100 k-points, bands at 8 k-points, spin-polarised): 86 s on 16 vCPUs (AMD EPYC).", "PBEsol+U single point, 6 runs (15 atoms, 18 k-points, spin-polarised): 8 to 16 s each on 4 vCPUs (AMD EPYC), summing to 78 s.", "PBEsol+U search for the lowest filling of the orbitals (15 atoms, 18 k-points, spin-polarised, light settings): 22 s on 4 vCPUs (AMD EPYC).", "HSE06 single point with band energies (15 atoms, 100 k-points, bands at 8 k-points, spin-polarised): 6.2 min on 16 vCPUs (AMD EPYC).", "Together these used 2.1 vCPU-hours."]}}